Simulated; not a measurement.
{"formula": "PbSe", "space_group": "Fm-3m", "property": "a dopant's or impurity's charge states, levels and formation energy", "of": {"defect": "interstitial P"}, "series": ["Guests between the atoms in PbSe (Fm-3m)", "P between the atoms in different crystals"], "results": {"r²SCAN+rVV10": {"method": {"name": "r²SCAN+rVV10 supercell at one k-point, searched from several starting structures in PBEsol, corrected for its size, and set against HSE06's band edges, with the energies of the states that are stable or nearly so from a larger supercell of 128 atoms", "program": "VASP 6.6.1 for the supercells and the alignment of the band edges, and our DFT code for the host's permittivities, gap in HSE06 and competing phases, with our own scripts for the search, the relaxations and the size correction", "known_error": "As it's run here, against 10 measured levels of interstitials (all in Si or Ge), this method was 0.08 eV off on average, or 7% of the gap (18% at worst), where guessing mid-gap is 27% off. Any that it didn't find in the gap (2) count as at its edge. That passed our mark. For impurities of all sorts it missed our pass mark in Ge, since it lacked over a fifth of the levels and it often mistook the change from one guest to another: 29 levels were 24% of the gap off on average, and mostly too high. The tests of the method as it's run here weren't blind: the calculation, and our rules for which values count, were refined after results on those cases had been seen, though nothing was fitted to them. Formation energies were checked only for 8 interstitial 3d metals in Si, and were 0.43 eV (16%) from measured ones on average, and mostly too low.", "formation_energies": "They are VASP's, all lowered by 0.05 eV, which is our DFT code's difference from it on single points at a charge of −1, each with its own elements. That is because VASP's PAW files here are lighter."}, "values": {"host_band_gap_in_HSE06_eV": 0.72, "stable_charges": null, "transition_levels": [{"charges": "+3/+1", "above_valence_band_eV": null, "below_conduction_band_eV": null}, {"charges": "+1/0", "above_valence_band_eV": null, "below_conduction_band_eV": null}, {"charges": "0/-1", "above_valence_band_eV": 0.32, "below_conduction_band_eV": 0.4}], "formation_energy_with_fermi_level_at_valence_band_top_eV": {"+3": 1.92, "+2": 2.5, "+1": null, "0": 2.64, "-1": 2.96}, "formation_energy_with_fermi_level_in_mid_gap_eV": null, "growth_for_these_energies": {"favours_the_defect": "most", "chemical_potentials_from_elements_at_0_K_eV": {"P": 0.0}, "in_equilibrium_with": ["elemental P"]}, "unpaired_electrons": {"+3": 0, "+1": 0, "0": 1, "-1": 0}, "capture_of_a_carrier": {"charge_before": 0, "captures": "electron", "zero_phonon_line_eV": 0.4, "relaxation_energy_eV": 0.15, "mean_phonon_energy_meV": 16, "huang_rhys_factor": 9.2, "classical_barrier_to_nonradiative_capture_eV": 0.11, "emission_peak_if_radiative_eV": 0.25, "emission_width_at_300_K_eV": 0.21}}, "bader_charges": {"method": "Bader's partition of r²SCAN+rVV10's density in our DFT code, on VASP's structures and spins, in units of e. They are usually much smaller than formal charges.", "by_the_cell's_charge": {"+3": {"guest": 0.28, "nearest_neighbours": [{"element": "Pb", "count": 1, "mean_charge": 0.85, "in_the_perfect_crystal": 0.96}, {"element": "Se", "count": 3, "mean_charge": -0.6, "in_the_perfect_crystal": -0.96}]}, "0": {"guest": -0.33, "nearest_neighbours": [{"element": "Se", "count": 1, "mean_charge": -0.61, "in_the_perfect_crystal": -0.96}]}, "−1": {"guest": -0.46, "nearest_neighbours": [{"element": "Se", "count": 1, "mean_charge": -0.64, "in_the_perfect_crystal": -0.96}]}}}, "second_code": {"method": "Our DFT code repeated the stable states in r²SCAN+rVV10 as single points on VASP's structures and spins, with its own PAW files and its own energies of the elements. It then searched each for a lower electronic state, with the spin free and the atoms held. The structures, the band edges, any change in a larger supercell and any hydrogen-like estimate are taken from the first calculation, so those aren't checked.", "levels_above_valence_band": {"(0/−1)": {"VASP_eV": 0.32, "dft_eV": 0.3, "difference_as_percent_of_the_gap": -1.7}}, "search_by_charge": {"+3": "It found no state more than 0.05 eV lower.", "0": "It found no state more than 0.05 eV lower.", "−1": "It found no state more than 0.05 eV lower."}}, "g0w0": {"method": "Our DFT code ran G₀W₀ from r²SCAN, without spin–orbit coupling, on the host's own cell, with a k-mesh of 4×4×4, and on the defect's closed shells, with the supercell's 54 sites and one k-point. A closed shell's quasiparticle gives the level with the atoms held, and our own code corrects that for the cell's size, taking its charge as a point. VASP's energy of the relaxation that follows is added where an electron leaves, and subtracted where one arrives. A level that takes several electrons at once is the mean of its steps. These levels weren't converged in the cell's size or checked against measurements, and a d or f level can depend strongly on the functional from which G₀W₀ starts.", "host's_gap_eV": 0.86, "levels": {"(0/−1)": {"r²SCAN+rVV10's_level_as_percent_of_HSE06's_gap": 44, "G₀W₀'s_level_above_its_valence_band_eV": 0.36, "as_percent_of_its_gap": 41, "steps": [{"from_charge": -1, "to_charge": 0, "r²SCAN+rVV10's_relaxation_energy_eV": 0.15, "change_in_a_larger_supercell_eV": -0.04}]}}}}, "HSE06": {"method": {"name": "HSE06 supercell at one k-point, with the atoms relaxed from where r²SCAN+rVV10 left them after a search in PBEsol, and corrected for its size, with r²SCAN+rVV10's changes of energy in a larger supercell of 128 atoms", "program": "Our DFT code, after the semilocal runs in VASP 6.6.1, with our own scripts for the search, the relaxations and the size correction", "known_error": "As it's run here, against 9 measured levels of interstitials (all in Si or Ge), this method was 0.13 eV off on average, or 12% of the gap (28% at worst), where guessing mid-gap is 26% off. Any that it didn't find in the gap (2) count as at its edge. That missed our pass mark, since it lacked over a fifth of the levels. It gave no value for 1 more. For impurities of all sorts it missed our pass mark in Ge, since it lacked over a fifth of the levels and it often mistook the change from one guest to another: 30 levels were 24% of the gap off on average, and mostly too high. The tests of the method as it's run here weren't blind: the calculation, and our rules for which values count, were refined after results on those cases had been seen, though nothing was fitted to them."}, "values": {"host_band_gap_eV": 0.72, "stable_charges": null, "transition_levels": [{"charges": "+3/-1", "above_valence_band_eV": null, "below_conduction_band_eV": null}]}}, "DD-RSH-CAM": {"method": {"name": "DD-RSH-CAM supercell at one k-point, with the atoms relaxed from where r²SCAN+rVV10 left them after a search in PBEsol, and corrected for its size, with r²SCAN+rVV10's changes of energy in a larger supercell of 128 atoms", "program": "Our DFT code, after the semilocal runs in VASP 6.6.1, with our own scripts for the search, the relaxations and the size correction", "known_error": "As it's run here, against 9 measured levels of interstitials (all in Si or Ge), this method was 0.23 eV off on average, or 20% of the gap (54% at worst), and mostly too high, where guessing mid-gap is 26% off. Any that it didn't find in the gap (2) count as at its edge. That missed our pass mark, since it lacked over a fifth of the levels. It gave no value for 1 more. For impurities of all sorts it missed our pass mark in Ge, since it lacked over a fifth of the levels and it often mistook the change from one guest to another: 30 levels were 23% of the gap off on average, and mostly too high. The tests of the method as it's run here weren't blind: the calculation, and our rules for which values count, were refined after results on those cases had been seen, though nothing was fitted to them."}, "values": {"host_band_gap_eV": 0.54, "stable_charges": null, "transition_levels": [{"charges": "+3/0", "above_valence_band_eV": null, "below_conduction_band_eV": null}, {"charges": "0/-1", "above_valence_band_eV": 0.18, "below_conduction_band_eV": 0.35}]}}}, "explaining_quantities": {"about": "These are for the first supercell, and the charges that came out stable, except those whose energy is only an estimate. Each functional relaxes from the last one's structure, and stops once it's predicted to gain under 8 meV more (16 in r²SCAN, after its first step), so distances may be a few hundredths of an Å off its own minimum, or still the last one's. One k-point can split bonds that should be equal, by as much as 6% for a soft centre in a narrow gap, and so a splitting of that size doesn't show a real distortion. A guest's move off its site may be false too. Orbitals are Kohn–Sham ones at the supercell's one k-point, which misses the band edges, and count from that functional's own valence-band top with no correction for the cell's charge, so they aren't transition levels. The nearest atoms needn't all be bonded.", "host_band_edges_on_r²SCAN+rVV10's_structure_with_the_mean_potentials_aligned": {"r²SCAN+rVV10": {"valence_band_top_eV": 0.0, "conduction_band_bottom_eV": 0.57}, "HSE06": {"valence_band_top_eV": -0.12, "conduction_band_bottom_eV": 0.6}}, "host_static_permittivity_in_r²SCAN_principal_values": [215.4, 215.4, 215.4], "r²SCAN+rVV10": {"moments_and_shares": "within VASP's atomic spheres", "by_charge": {"+3": {"is_settled": false, "nearest_atoms_Å": {"Se": [2.24, 2.29, 2.29], "Pb": [2.68]}, "largest_move_of_a_host_atom_Å": 1.65, "the_cell's_moment_μB": 0, "highest_filled_orbital": {"eV": -0.36, "percent_on_the_guest": 1}, "lowest_empty_orbital": {"eV": 0.78, "percent_on_the_guest": 14}}, "0": {"is_settled": false, "nearest_atoms_Å": {"Se": [2.18], "Pb": [2.72, 2.73, 2.74]}, "largest_move_of_a_host_atom_Å": 0.95, "the_cell's_moment_μB": 1, "moment_on_the_guest_μB": 0.13, "highest_filled_orbital": {"eV": 0.11}, "lowest_empty_orbital": {"eV": 0.3, "percent_on_the_guest": 15}}, "-1": {"is_settled": false, "nearest_atoms_Å": {"Se": [2.2], "Pb": [2.71, 2.72, 2.72]}, "largest_move_of_a_host_atom_Å": 1.04, "the_cell's_moment_μB": 0, "highest_filled_orbital": {"eV": 0.16, "percent_on_the_guest": 15}, "lowest_empty_orbital": {"eV": 0.95, "percent_on_the_guest": 1}}}}, "HSE06": {"moments_and_shares": "Hirshfeld's and Voronoi's, in our DFT code", "by_charge": {"+3": {"is_settled": false, "nearest_atoms_Å": {"Se": [2.23, 2.26, 2.26], "Pb": [2.7]}, "largest_move_of_a_host_atom_Å": 1.7, "the_cell's_moment_μB": 0, "highest_filled_orbital": {"eV": -0.42, "percent_on_the_guest": 1}, "lowest_empty_orbital": {"eV": 1.04, "percent_on_the_guest": 4}}, "-1": {"is_settled": false, "nearest_atoms_Å": {"Se": [2.21], "Pb": [2.7, 2.71, 2.71]}, "largest_move_of_a_host_atom_Å": 1.06, "the_cell's_moment_μB": 0, "highest_filled_orbital": {"eV": 0.09, "percent_on_the_guest": 18}, "lowest_empty_orbital": {"eV": 1.11, "percent_on_the_guest": 1}}}}, "DD-RSH-CAM": {"moments_and_shares": "Hirshfeld's and Voronoi's, in our DFT code", "by_charge": {"+3": {"is_settled": false, "nearest_atoms_Å": {"Se": [2.23, 2.27, 2.27], "Pb": [2.71]}, "largest_move_of_a_host_atom_Å": 1.7, "the_cell's_moment_μB": 0, "highest_filled_orbital": {"eV": -0.47, "percent_on_the_guest": 1}, "lowest_empty_orbital": {"eV": 0.85, "percent_on_the_guest": 5}}, "0": {"is_settled": false, "nearest_atoms_Å": {"Se": [2.18], "Pb": [2.75, 2.75, 2.75]}, "largest_move_of_a_host_atom_Å": 0.96, "the_cell's_moment_μB": 1, "moment_on_the_guest_μB": 0.21, "highest_filled_orbital": {"eV": 0.04, "percent_on_the_guest": 16}, "lowest_empty_orbital": {"eV": 0.42, "percent_on_the_guest": 17}}, "-1": {"is_settled": false, "nearest_atoms_Å": {"Se": [2.2], "Pb": [2.71, 2.72, 2.72]}, "largest_move_of_a_host_atom_Å": 1.05, "the_cell's_moment_μB": 0, "highest_filled_orbital": {"eV": 0.03, "percent_on_the_guest": 17}, "lowest_empty_orbital": {"eV": 0.94, "percent_on_the_guest": 1}}}}}, "structure": {"host": {"relaxed_in": "r²SCAN+rVV10", "relaxed_by": "our DFT code", "cell": {"a": 6.141}, "sites": [["Pb", "4a", 0, 0, 0], ["Se", "4b", 0.5, 0.5, 0.5]], "starting_structure": "a measured one from the Crystallography Open Database"}, "defect_in_r²SCAN+rVV10": {"supercell_vectors_Å": [[9.211, 0.0, -9.211], [0.0, 9.211, -9.211], [9.211, 9.211, 0.0]], "the_16_nearest_atoms_from_the_guest_by_charge_Å": {"+3, not settled": [["Se", 0.56, 2.09, 0.55], ["Se", 0.51, -0.41, -2.19], ["Se", -2.19, -0.42, 0.51], ["Pb", 1.61, -1.4, 1.62], ["Pb", -2.61, -0.5, -2.61], ["Pb", -2.51, 2.69, 0.64], ["Pb", 0.65, 2.69, -2.51], ["Se", 0.55, -3.83, 0.57], ["Se", 0.39, -0.49, 4.03], ["Se", 4.03, -0.49, 0.42], ["Se", -2.48, 2.55, -2.48], ["Pb", 0.66, -3.64, -2.37], ["Pb", -2.38, -3.64, 0.66], ["Pb", 3.76, -0.49, -2.47], ["Pb", -2.49, -0.49, 3.76], ["Pb", 3.87, 2.52, 0.63]], "0, not settled": [["Se", -1.21, 1.3, 1.26], ["Pb", -0.81, -2.49, 0.77], ["Pb", 2.52, 0.72, 0.75], ["Pb", -0.76, 0.7, -2.54], ["Se", 2.46, 0.7, -2.4], ["Se", -0.67, -2.43, -2.45], ["Se", 2.49, -2.41, 0.73], ["Pb", 2.33, -2.37, -2.37], ["Pb", -3.99, 0.69, 0.67], ["Pb", -0.69, 0.67, 4.03], ["Pb", -0.7, 4.06, 0.59], ["Se", -3.73, 0.71, -2.31], ["Se", -3.73, -2.34, 0.73], ["Se", -0.67, 3.77, -2.32], ["Se", -0.68, -2.36, 3.77], ["Se", 2.34, 0.7, 3.79]], "-1, not settled": [["Se", -1.31, -1.19, 1.31], ["Pb", 2.53, -0.69, 0.66], ["Pb", -0.7, -0.68, -2.53], ["Pb", -0.81, 2.51, 0.66], ["Se", -0.61, 2.53, -2.44], ["Se", 2.52, -0.62, -2.46], ["Se", 2.5, 2.49, 0.68], ["Pb", -0.64, -3.93, 0.57], ["Pb", -0.66, -0.58, 4.02], ["Pb", -4.04, -0.61, 0.65], ["Pb", 2.36, 2.42, -2.43], ["Se", -3.67, -0.63, -2.29], ["Se", -0.62, -3.72, -2.36], ["Se", 2.37, -0.63, 3.73], ["Se", 2.43, -3.75, 0.7], ["Se", -3.78, 2.42, 0.74]]}}}, "notes": {"on all the methods": ["Charges from +3 to −3 were calculated, in a supercell of 54 atoms whose images lie 13.0 Å apart. There, at one mean-value k-point, away from Γ, VASP relaxed 151 defect structures with PBEsol, and then, with r²SCAN+rVV10, the best at each charge that the defect held. A relaxation stops, often at its first step in the second functional, once it is predicted to gain under 4 meV more in the first or 8 meV in the second (16 after its first step), and that gain is counted. One that runs out of steps may have up to 50 meV left. The size correction (after Kumagai and Oba) uses a static permittivity of over 200. Of the structures in PBEsol, 112 began from random places, at charges of +3, +2, +1, 0 and −1. An earlier best structure at each such charge was also relaxed further in PBEsol, towards a tolerance of 0.2 meV. Where PBEsol left other forms near the best there, the lowest few were relaxed in r²SCAN+rVV10 too. Last, three in PBEsol began from the best structure of a nearby charge. That stage, with its finds carried to nearby charges, lowered the first supercell's own state by 0.30 eV at +3. Since the first supercell's size can decide between close structures, five more of them, at charges of 0 and −1, were relaxed in r²SCAN+rVV10 in a larger one too. No clearly lower state came of that.", "Only its likeliest places and some random ones were calculated, so a lower one may have been missed.", "A guest that takes a host atom's site, and leaves that atom between the others, can count as this defect too, but the search often misses such forms. The values aren't compared with those of the two as separate defects, which may cost less.", "Only the nearest neighbours are listed, so longer bonds may be left out.", "Every value leaves out spin–orbit coupling, which in r²SCAN+rVV10 narrows the host's gap by 0.54 eV (95%).", "The host was relaxed with its symmetry kept. On a coarser k-mesh that both codes took, VASP's gap with the supercell's PAW files differs from our DFT code's in HSE06 by +0.020 eV (+2.7%), and in DD-RSH-CAM by +0.061 eV (+11.4%). The conduction-band bottom is set by our DFT code's gap, so depths below it from VASP's cells would change by as much against VASP's own.", "DD-RSH-CAM's share of exact exchange comes from the electronic permittivity in r²SCAN, and wasn't made self-consistent. Fitted to the screening in the random-phase approximation on r²SCAN's bands, its inverse range is 1.19 Å⁻¹.", "Spin–orbit coupling closes the host's gap in r²SCAN, or nearly does, and may invert its bands, so that gap's change may understate how far the edges move.", "The search can still miss a lower structure. In 91 settled defects of a random sample, twelve further random starting structures at each charge that they held lowered the least energy at some Fermi level by over 0.1 eV in 11, in r²SCAN's first supercell. The median of those falls was 0.4 eV (17% of the gap), and the largest 1.9 eV. Counting unstable charges too, 27 of 424 states fell by over 0.1 eV. This record's search had one more round than was tested there, and how often that still misses a structure wasn't measured.", "At a charge of +3, the search's last stage replaced its earlier state, for a gain of under 0.5 eV. That earlier state could still be the lower in a larger supercell or a hybrid.", "These energies rest on one k-point, even in the larger supercell. ", "To scale any error here, 0.1 eV is 14% of this crystal's gap in HSE06. The tests and other runs of ours that the methods' notes cite mostly used earlier builds of the programs."], "on r²SCAN+rVV10": ["Aligned by the mean electrostatic potential, HSE06's valence-band top lies 0.12 eV below r²SCAN+rVV10's, and its conduction-band bottom 0.03 eV above r²SCAN+rVV10's, whose gap is 0.57 eV with the supercell's settings. Unless it is said below, a deep level stays put while those edges move, so its depth changes by that edge's shift.", "With r²SCAN+rVV10, VASP also relaxed the states that are stable or nearly so in a larger supercell, of 128 atoms whose images lie 17.4 Å apart, and corrected them likewise. That changed their energies by +0.17 eV at +3, +0.33 eV at +2, +0.41 eV at +1, +0.25 eV at 0 and +0.22 eV at −1. Relaxations with four k-points were also run there, but one of them didn't finish, moved the far atoms too or let a carrier into a band, so these energies are the one k-point's. The results include those changes, while the structures and the relaxation that follows a capture are the first cell's. Any other charge takes the change of the nearest one that was repeated. Counting from the valence-band top, the first cell alone gave (+3/0) at 0.22 eV; (0/−1) at 0.35 eV. Not all of that is settled. A still larger cell might move the formation energy by up to as much again, either way.", "Where one more hole or electron leaves the structure and the other spins much as they were, the number of such carriers that are taken to move with their band edge grows by at most one, and beyond the stable charges it doesn't fall. ", "At a charge of −1, it has 1 Se at 2.20 Å, and one Se atom has moved 1.0 Å away from it. At a charge of 0, with one unpaired electron and 39% of the atoms' spin on one P and two Se, it has 1 Se at 2.18 Å, and one Se atom has moved 0.9 Å away from it. At a charge of +3, it has 3 Se at 2.24 to 2.29 Å and 1 Pb at 2.68 Å, and one Pb atom has moved 1.7 Å away from it.", "At a charge of 0 the defect can capture an electron from the conduction-band bottom, which frees 0.40 eV. The atoms then move, by 4.6 amu^½ Å in mass-weighted distance, and give 0.15 eV to phonons, so the emission peaks at 0.25 eV. Of that relaxation, 0.05 eV is the correction for the cell's size, mostly for the ions' polarisation beyond it. The motion and its forces are only those within the cell. By the forces that set off that motion, the phonons' mean energy is 16 meV, and so the Huang–Rhys factor is 9.2. That makes the band 0.12 eV wide at half its height in the cold, and 0.21 eV at 300 K. The two states' parabolas cross 0.11 eV up, which is the classical barrier to capture without light. Any error in HSE06's gap passes into these energies. Stiff modes rule the phonons' mean energy, so the Huang–Rhys factor is a lower bound. In our tests of an earlier version of this method in GaN, emission peaks were 0.15 to 0.9 eV too low, or 4 to 26% of its gap. This capture's relaxation rests on one k-point in the first supercell, and has no usable check on more. ", "The search stops at a charge of +3, though the defect may have more electrons to lose. So a level may be missing, and the formation energy too high where the Fermi level is low.", "The closed shell at a charge of +1 came out unstable beside a stable open one, from whose structure it may not have been started. So a lower form or spin of it may have been missed, and its energy and levels aren't settled. That charge may be the lowest in mid-gap, so the energy there isn't settled.", "These numbers aren't settled, and are only for information. The charges that came out stable are +3, 0 and −1. With the Fermi level at the valence-band top, the formation energy came out at 2.61 eV at a charge of +1. Counted from the valence-band top, the runs put the level (+3/0) at 0.24 eV. In mid-gap the formation energy came out at 2.60 eV.", "With the Fermi level at the valence-band top, the formation energy is 5.99 eV at a charge of −3. By these runs that charge is never stable, and in a larger cell the defect may not keep it.", "Its structure at a charge of +1 isn't described here, and may differ by bonds that are broken or made.", "The chemical potentials rest on energies at 0 K in r²SCAN+rVV10, by our DFT code, of the elements, the host and any competing phases, each relaxed within its symmetry and searched for lower magnetic states in small cells. Those phases were picked from lists of known and predicted crystals by earlier calculations and learned potentials' estimates, so one may have been missed. Unmeasured cells that seem to be only the host with a little of the guest weren't counted."], "on HSE06": ["Our DFT code then relaxed the perfect cell and seven of the defect's structures in HSE06, on the same lattice but without dispersion forces. The perfect cell's atoms hardly moved. The valence-band top is the perfect cell's highest level, moved by HSE06's step from its k-point to the true top, and the gap of 0.7 eV is HSE06's by our DFT code.", "The study in r²SCAN has these doubts. The closed shell at a charge of +1 came out unstable beside a stable open one, from whose structure it may not have been started. So a lower form or spin of it may have been missed, and its energy and levels aren't settled. That charge may be the lowest in mid-gap, so the energy there isn't settled. The hybrid started only from its structures, so a level beside a charge of +1 isn't settled here either.", "At each structure's end our DFT code searched for a lower electronic state, with the net spin free. The atoms were held in that search, so it can miss a state that is lower only once they have moved. For the states that count it found none more than 0.03 eV lower.", "With r²SCAN+rVV10, VASP also relaxed the states that are stable or nearly so in a larger supercell, of 128 atoms whose images lie 17.4 Å apart, and corrected them likewise. That changed their energies by +0.17 eV at +3, +0.33 eV at +2, +0.41 eV at +1, +0.25 eV at 0 and +0.22 eV at −1. Relaxations with four k-points were also run there, but one of them didn't finish, moved the far atoms too or let a carrier into a band, so these energies are the one k-point's. HSE06 wasn't run in that cell, and its energies at those charges are given the same changes. Any other charge takes the change of the nearest one that was repeated.", "As the Fermi level rises through the gap, the defect's charge seems to go from +3 to −1. (+3/−1) isn't settled, and came out 0.30 eV above the valence-band top and 0.42 eV below the conduction-band bottom. It takes more than one electron at once (negative U), and there the charge +2 lies 0.37 eV higher, +1 lies 0.23 eV higher and 0 lies 0.04 eV higher.", "Counting from the valence-band top, the study from r²SCAN+rVV10's energies, in the same gap, has (+3/0) at 0.24 eV; (0/−1) at 0.32 eV. Not all of that study's levels are settled.", "At a charge of −1, it has 1 Se at 2.21 Å, and one Se atom has moved 1.1 Å away from it. At a charge of +3, it has 3 Se at 2.23 to 2.26 Å and 1 Pb at 2.70 Å, and one Pb atom has moved 1.7 Å away from it.", "The defect's own relaxation in HSE06 gained 0.03 eV at +3, 0.01 eV at +2, 0.02 eV at +1, 0.02 eV at 0, 0.01 eV at −1 and 0.02 eV at −3.", "The following capture's numbers are only for information, and aren't settled, since one of its two states isn't counted as stable. At a charge of 0 the defect can capture an electron from the conduction-band bottom, which frees 0.46 eV. The atoms then move, by 4.8 amu^½ Å in mass-weighted distance, and give 0.20 eV to phonons, so the emission peaks at 0.26 eV. Of that relaxation, 0.07 eV is the correction for the cell's size, mostly for the ions' polarisation beyond it. The motion and its forces are only those within the cell. By the forces that set off that motion, the phonons' mean energy is 15 meV, and so the Huang–Rhys factor is 13. That makes the band 0.13 eV wide at half its height in the cold, and 0.24 eV at 300 K. The two states' parabolas cross 0.09 eV up, which is the classical barrier to capture without light. Any error in HSE06's gap passes into these energies. This capture is at the level (0/−1), 0.26 eV above the valence-band top and 0.46 eV below the conduction-band bottom. That isn't among the levels above, since the state at a charge of 0 misses being stable by 0.04 eV where it comes nearest. In that state, with one unpaired electron and 33% of the atoms' spin on one P and one Se, it has 1 Se at 2.18 Å, and one Se atom has moved 1.0 Å away from it.", "The search stops at a charge of +3, though the defect may have more electrons to lose. So a level may be missing where the Fermi level is low."], "on DD-RSH-CAM": ["Our DFT code then relaxed the perfect cell and seven of the defect's structures in DD-RSH-CAM, on the same lattice but without dispersion forces. The perfect cell's atoms hardly moved. The valence-band top is the perfect cell's highest level, moved by DD-RSH-CAM's step from its k-point to the true top, and the gap of 0.5 eV is DD-RSH-CAM's by our DFT code. DD-RSH-CAM's share of exact exchange falls from 100% at short range to 6% at long range, which is the inverse of the crystal's electronic permittivity, and is half way between at 0.4 Å.", "The study in r²SCAN has these doubts. The closed shell at a charge of +1 came out unstable beside a stable open one, from whose structure it may not have been started. So a lower form or spin of it may have been missed, and its energy and levels aren't settled. That charge may be the lowest in mid-gap, so the energy there isn't settled. The hybrid started only from its structures, so a level beside a charge of +1 isn't settled here either.", "At each structure's end our DFT code searched for a lower electronic state, with the net spin free. The atoms were held in that search, so it can miss a state that is lower only once they have moved. For the states that count it found none more than 0.03 eV lower.", "With r²SCAN+rVV10, VASP also relaxed the states that are stable or nearly so in a larger supercell, of 128 atoms whose images lie 17.4 Å apart, and corrected them likewise. That changed their energies by +0.17 eV at +3, +0.33 eV at +2, +0.41 eV at +1, +0.25 eV at 0 and +0.22 eV at −1. Relaxations with four k-points were also run there, but one of them didn't finish, moved the far atoms too or let a carrier into a band, so these energies are the one k-point's. DD-RSH-CAM wasn't run in that cell, and its energies at those charges are given the same changes. Any other charge takes the change of the nearest one that was repeated.", "As the Fermi level rises through the gap, the defect's charge seems to go from +3 to 0, then −1. (+3/0) isn't settled, and came out 0.18 eV above the valence-band top and 0.36 eV below the conduction-band bottom. It takes more than one electron at once (negative U), and there the charge +2 lies 0.20 eV higher and +1 lies 0.12 eV higher. (0/−1) lies 0.18 eV above the valence-band top and 0.35 eV below the conduction-band bottom.", "Counting from the valence-band top, the study from r²SCAN+rVV10's energies, in HSE06's gap of 0.7 eV, has (+3/0) at 0.24 eV; (0/−1) at 0.32 eV. That puts (+3/0) 0.48 eV and (0/−1) 0.40 eV below HSE06's conduction-band bottom. Not all of that study's levels are settled.", "At a charge of −1, it has 1 Se at 2.20 Å, and one Se atom has moved 1.0 Å away from it. At a charge of 0, with one unpaired electron, it has 1 Se at 2.18 Å, and one Se atom has moved 1.0 Å away from it. At a charge of +3, it has 3 Se at 2.23 to 2.27 Å and 1 Pb at 2.71 Å, and one Pb atom has moved 1.7 Å away from it.", "The defect's own relaxation in DD-RSH-CAM gained 0.02 eV at +3, 0.01 eV at +2, 0.01 eV at +1, 0.02 eV at 0, 0.01 eV at −1 and 0.02 eV at −3.", "At a charge of 0 the defect can capture an electron from the conduction-band bottom, which frees 0.35 eV. The atoms then move, by 4.6 amu^½ Å in mass-weighted distance, and give 0.17 eV to phonons, so the emission peaks at 0.18 eV. Of that relaxation, 0.06 eV is the correction for the cell's size, mostly for the ions' polarisation beyond it. The motion and its forces are only those within the cell. By the forces that set off that motion, the phonons' mean energy is 14 meV, and so the Huang–Rhys factor is 12. That makes the band 0.11 eV wide at half its height in the cold, and 0.22 eV at 300 K. The two states' parabolas cross 0.05 eV up, which is the classical barrier to capture without light. Any error in DD-RSH-CAM's gap passes into these energies. Stiff modes rule the phonons' mean energy, so the Huang–Rhys factor is a lower bound. By these energies so much of what the capture frees goes to phonons that it would hardly give light, so its peak and width are only for information. This hybrid's light, as it's calculated here, wasn't checked against measurement. This capture's relaxation rests on one k-point in the first supercell, and has no usable check on more. ", "That near the valence-band top, and at so high a charge, (+3/0) may not lie in the gap at all, given the error of the correction for the cell's size. The search stops at a charge of +3, though the defect may have more electrons to lose. So a level may be missing where the Fermi level is low."]}, "run_times": ["HSE06 single point, with a search for lower states, in our DFT code, 2 runs (54 to 55 atoms): 115 to 208 s each on 8 vCPUs (AMD EPYC).", "HSE06 relaxation, with a search for lower states, in our DFT code, 9 runs (54 to 55 atoms): 107 to 1,644 s each on 8 vCPUs (AMD EPYC, Intel Xeon).", "HSE06 band edges of the host in our DFT code (2 atoms): 6 s on 16 vCPUs (AMD EPYC).", "DD-RSH-CAM single point, with a search for lower states, in our DFT code, 2 runs (54 to 55 atoms): 177 to 393 s each on 8 vCPUs (AMD EPYC, Intel Xeon).", "DD-RSH-CAM relaxation, with a search for lower states, in our DFT code, 9 runs (54 to 55 atoms): 129 to 1,206 s each on 8 vCPUs (AMD EPYC, Intel Xeon).", "DD-RSH-CAM band edges of the host in our DFT code (2 atoms): 6 s on 16 vCPUs (AMD EPYC).", "HSE06 single point of a reference in our DFT code (4 atoms): 9 s on 8 vCPUs (AMD EPYC).", "r²SCAN+rVV10 single point, with a search for lower states, in our DFT code, 4 runs (54 to 55 atoms): 60 to 145 s each on 8 vCPUs (AMD EPYC, Intel Xeon).", "r²SCAN+rVV10 single point of a reference in our DFT code (4 atoms): 10 s on 8 vCPUs (Intel Xeon).", "G₀W₀ of the host in our DFT code (2 atoms): 42 s on 16 vCPUs (Intel Xeon).", "G₀W₀ of a doped supercell in our DFT code (55 atoms): 253 s on 16 vCPUs (Intel Xeon)."]}